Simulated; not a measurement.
{"film": "amorphous In–Ga–Zn oxide (In:Ga:Zn = 5:1:3)", "defect": "an oxygen vacancy", "method": "Plane-wave PAW DFT in VASP 6.6.1, with the potentials In_d, Ga_d_GW, Zn, O and H, at 450 eV, in a periodic amorphous cell of about 72 metal atoms, made self-consistent at the one k-point (¼, ¼, ¼). Each run begins with a rough one in PBEsol, which in a charged cell gives a BRMIX warning, as it starts from neutral atoms. Every run is a single point at a structure that r²SCAN relaxed in our DFT code, in a cell that a learned potential had quenched. A defect's structure is a minimum from a search about one site. It needn't be the lowest there, nor its charge the stable one. The cell has one defect for about 100 O, and a uniform background cancels any charge. Its O are matched to the perfect film's by the least movement, which also names any vacant site, and a distance from the defect is from the nearest of that site and its H. r²SCAN and LAK are meta-GGAs, and HSE06 is a screened hybrid. A quadrupole coupling, as NMR sees it, is C_Q = eQV_zz/h, where V_zz is the largest principal value in size of the electric field gradient at the nucleus, with the atoms at rest and no spin. η is that tensor's asymmetry, from 0 to 1, and near 1 the sign of C_Q means little. Q is 2.85783 for ²H, −25.58 for ¹⁷O, 772 for ¹¹⁵In, 107 for ⁷¹Ga and 122 for ⁶⁷Zn, in mb (Pyykkö, Mol. Phys. 116, 1328, 2018), the last good to 8%. The cores are frozen, so their polarisation is left out. The atoms described are any H, any hydroxyl's O, the nearest metal to any H on metal and, where electrons are trapped, the nearby metal or pair of metals whose spheres gain most s electrons in r²SCAN. Beside an H, those must also match the metals that hold the electrons in our DFT code. If that leaves no O or no metal, the most changed one is added, which is that within 4 Å whose 1s level the defect moves most, up or down. In, Ga and Zn count as bonded to O within 2.65, 2.35 and 2.5 Å, and to H within 2.45, 2.2 and 2.25, and H to O within 1.3.", "film's_making": "The film is modelled by 6 cubic, periodic and stoichiometric cells of 168 atoms, with no surface and no hydrogen of their own. A learned potential cooled each from a melt, at 10 K/ps from 1,900 to 700 K, at no pressure. 2 more of this film's cells were dropped for beginning to crystallise. r²SCAN relaxed the cells to zero pressure, though a cube keeps a shear stress of about 1 GPa, and aged them: it put a vacancy (neutral, and +2) or a proton at each O, or a hydride beside each metal atom, relaxed, undid that and relaxed again, and kept any form that was over 0.04 eV lower with no O–O or metal–metal bond. A wider search can still find lower ones. A sputtered or ALD film isn't made so, and its structure may differ.", "known_errors": "Against PySCF's r²SCAN with all electrons in 11 small molecules, the gradients at In, Ga and Zn were on average 10 to 12% too small with the usual potentials, and 2 to 4% with semicore ones, which free the next s and p shells. With either they were about 4% too small at O, and 3% too large at H. In four cells of amorphous InGaZnO₄, semicore potentials raised In's by 10%, Ga's by 9% and Zn's by 4%. No value here is corrected for that. In five defects' cells with the usual potentials, a cutoff of 600 eV or four k-points moved an element's in r²SCAN by under 1% on average. No larger cell was tried, and no second code has repeated a film.", "lab_check": "Against seven measured couplings of Zn, Ga and O in crystalline oxides and hydroxides, r²SCAN's median miss was 20%, which misses our bar of 15%, LAK's 20% and HSE06's 18%. r²SCAN's were 20 to 26% too small at three Ga, 43% at the one Zn, and up to 17% too large at three O. With semicore potentials, which we tried afterwards, its median miss was 18%. We found none at In or H, or in a film.", "series": "Quadrupole couplings: oxygen vacancies in amorphous In–Ga–Zn oxide (In:Ga:Zn = 5:1:3)", "cell": {"name": "cell 4, site 101", "atoms_with_no_defect": "In40 Ga8 Zn24 O96", "side_Å": 13.02, "film's_density_g/cm³": 6.31}, "charge": "0", "metals_about_the_vacant_site_in_the_perfect_film": "In2GaZn", "atoms_within_4_Å_of_the_defect_or_described_below,_by_their_numbers_in_this_cell,_xyz_in_Å": "the vacant site: 0.00 0.00 0.00; In 13: -0.11 -1.51 0.56; In 29: -1.80 0.80 -0.24; O 85: 0.84 2.12 0.47; Zn 62: 0.98 1.04 2.05; O 151: -0.76 0.73 -2.28; O 145: 1.23 -0.90 2.25; Ga 45: 0.97 0.28 -2.60; O 77: 1.18 -1.54 -2.35; O 132: -1.44 -2.05 2.12; O 95: -2.96 0.47 1.51; O 123: -0.31 -3.34 -0.42; O 136: -3.08 -0.66 -1.33; O 94: 2.38 1.33 -2.15; Zn 56: -1.95 -0.81 -2.90; O 155: 2.56 -2.52 0.23; O 141: -1.85 3.00 0.94; O 120: 3.51 0.85 0.86; In 26: 2.81 2.40 -0.41; O 116: -0.49 1.38 3.45; In 23: 3.28 -1.13 1.62; Zn 59: -2.13 1.92 2.63; In 21: -0.01 3.99 0.20", "about_this_form": ["In r²SCAN this form's highest filled level lies 0.3 to 0.7 eV under the conduction edge. "], "nuclei": [{"nucleus": "¹⁷O of atom 155", "is": "the most changed O within 4 Å", "neighbours_(and_how_many_O_each_metal_has)": "In at 2.07 Å (5 O), In at 2.09 Å (6 O), In at 2.20 Å (6 O)", "from_the_defect_Å": 3.6, "in_the_perfect_film": "In at 2.13 Å (6 O), In at 2.16 Å (5 O), In at 2.27 Å (5 O), In at 2.28 Å (6 O)", "moved_from_there_Å": 0.17, "in_the_perfect_film_in_r²SCAN": {"C_Q_MHz": -1.04, "η": 0.14}, "C_Q_MHz": {"r²SCAN": 3.2, "LAK": 2.96, "HSE06": 3.43}, "η": {"r²SCAN": 0.58, "LAK": 0.58, "HSE06": 0.58}}, {"nucleus": "¹¹⁵In of atom 13", "is": "a metal with a share of the trapped electrons", "neighbours": "O at 2.09, 2.12 and 2.24 Å; nearest metal In at 2.98 Å", "from_the_defect_Å": 1.62, "in_the_perfect_film": "O at 2.03, 2.09, 2.10, 2.16 and 2.27 Å; nearest metal Zn at 3.21 Å", "moved_from_there_Å": 0.61, "s_electrons_gained_in_r²SCAN": 0.15, "in_the_perfect_film_in_r²SCAN": {"C_Q_MHz": -211, "η": 0.75}, "C_Q_MHz": {"r²SCAN": 233, "LAK": 238, "HSE06": 248}, "η": {"r²SCAN": 0.77, "LAK": 0.81, "HSE06": 0.79}}, {"nucleus": "¹¹⁵In of atom 29", "is": "a metal with a share of the trapped electrons", "neighbours": "O at 2.13, 2.23, 2.29, 2.31 and 2.50 Å; nearest metal In at 2.98 Å", "from_the_defect_Å": 1.99, "in_the_perfect_film": "O at 2.09, 2.18, 2.19, 2.23, 2.31 and 2.35 Å; nearest metal Zn at 2.99 Å", "moved_from_there_Å": 0.22, "s_electrons_gained_in_r²SCAN": 0.08, "in_the_perfect_film_in_r²SCAN": {"C_Q_MHz": -125, "η": 0.68}, "C_Q_MHz": {"r²SCAN": 158, "LAK": 165, "HSE06": 172}, "η": {"r²SCAN": 0.54, "LAK": 0.38, "HSE06": 0.44}}], "other_atoms_within_4_Å": {"columns": "the atom (and its neighbours), its distance from the defect in Å, C_Q in MHz in the perfect film in r²SCAN, the same here in r²SCAN, LAK and HSE06, and η here in r²SCAN", "rows": ["O 85 (In2Zn) 2.33 4.42 3.08 2.81 3.36 0.90", "Zn 62 (4 O, was 5 O) 2.50 -26.0 -19.8 -20.1 -20.6 0.95", "O 151 (InGaZn2) 2.52 2.61 2.91 2.88 3.13 0.96", "O 145 (In3Zn) 2.72 -1.67 -2.33 -2.18 -2.36 0.59", "Ga 45 (4 O) 2.79 -16.2 17.3 17.4 18.1 0.68", "O 77 (InGa2) 3.05 6.49 5.30 5.06 5.47 0.22", "O 132 (In3) 3.28 4.86 4.65 4.21 4.92 0.11", "O 95 (In3Zn) 3.36 1.38 1.35 1.19 1.45 0.77", "O 123 (In3) 3.38 5.86 5.94 5.49 6.18 0.49", "O 136 (In2Zn2) 3.42 -1.93 -2.00 -1.86 -2.05 0.59", "O 94 (In2Ga) 3.47 5.49 5.19 4.86 5.43 0.54", "Zn 56 (4 O) 3.59 13.1 13.9 14.1 14.0 0.74", "O 141 (In2GaZn) 3.65 2.63 3.14 2.94 3.29 0.25", "O 120 (In4) 3.72 2.44 -2.37 -2.18 -2.54 0.96", "In 26 (6 O) 3.72 151 189 187 195 0.30", "O 116 (In2Zn2) 3.75 -2.37 -2.23 -2.12 -2.41 0.85", "In 23 (6 O) 3.83 115 132 130 139 0.95", "Zn 59 (4 O) 3.89 17.5 16.3 16.6 16.6 0.83", "In 21 (5 O) 3.99 -165 -141 -141 -151 0.57"]}, "run_times": ["r²SCAN ground state, with core levels and field gradients, in VASP, 2 runs (167 to 168 atoms): 646 to 787 s each on 16 vCPUs (AMD EPYC, Intel Xeon).", "LAK ground state, with core levels and field gradients, in VASP (167 atoms): 1,138 s on 16 vCPUs (Intel Xeon).", "HSE06 ground state, with core levels and field gradients, in VASP (167 atoms): 4,411 s on 16 vCPUs (AMD EPYC)."]}